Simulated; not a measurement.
{"formula": "KMnP", "space_group": "P4/nmm", "property": "magnetic ordering temperature, exchange couplings and magnons", "method": {"name": "r²SCAN linear response, with a classical Monte Carlo", "program": "The DFT code and UppASD 6.0.2"}, "notes": ["The spins are turned slightly, with all the electrons free to relax, and the energy is mapped on E = −Σ J e·e over pairs of unit vectors, so a positive J favours parallel spins.", "The magnons are from linear spin-wave theory without anisotropy.", "The Curie–Weiss temperature is much rougher than an ordering temperature, and can have the wrong sign where couplings compete.", "A coupling's neighbours are the number of such pairs that an atom of its first site has, on average.", "With the same couplings, quantum spins S would have mean-field and Curie–Weiss temperatures (S + 1)/S times as large as these classical ones.", "The remaining notes are on the crystal's structure and ground state.", "Without a U, the gap in r²SCAN+rVV10 of a compound with moments on an open d shell can be several times too narrow.", "r²SCAN+rVV10 can choose the wrong magnetic order, or give one to a crystal that really has none."], "caution": "Some of these results are doubtful; see the notes after them.", "values": {"neel_temperature_K": 347, "mean_field_temperature_K": 1130, "curie_weiss_temperature_K": -2390, "model_keeps_the_order": true, "magnon_bandwidth_meV": 132, "fastest_magnon_speed_km_per_s": 36, "slowest_magnon_speed_km_per_s": 9.0, "mean_spins_with_what_they_induce_μB": {"Mn": 4.52}, "chief_couplings": [{"pair": "Mn–Mn", "distance_Å": 2.96, "neighbours": 4, "spins": "opposed", "J_meV": -112.8}, {"pair": "Mn–Mn", "distance_Å": 4.19, "neighbours": 4, "spins": "parallel", "J_meV": -41.1}, {"pair": "Mn–Mn", "distance_Å": 5.93, "neighbours": 4, "spins": "parallel", "J_meV": 1.1}, {"pair": "Mn–Mn", "distance_Å": 9.64, "neighbours": 8, "spins": "opposed", "J_meV": -0.18}]}, "structure": {"origin_choice": 2, "cell": {"a": 4.192, "c": 7.607}, "sites": [["K", "2c", 0.25, 0.25, 0.3561], ["Mn", "2a", 0.75, 0.25, 0], ["P", "2c", 0.25, 0.25, 0.8235]], "relaxed_in": "r²SCAN+rVV10", "starting_structure": "a calculated one from the Materials Project"}, "ground_state": {"method": "r²SCAN+rVV10", "program": "dft", "energy_above_hull_meV_per_atom": 0, "magnetic_order": "antiferromagnetic"}, "notes_on_the_results": {"notes": ["In this calculation it is an insulator.", "All of one atom's couplings add up to: Mn +293 meV. In such a sum each counts as positive where it favours this order. The model fades them out between 7 and 14 Å, and each sum is of the faded ones, though the chief couplings are given whole. In the model, parallel spins lie 455 meV per spin above this order, with the structure held.", "In the model this order is stable against every small turn, so no spiral, canting or other order lies lower.", "In one direction its order has next to no stiffness, since its layers or chains are hardly coupled or since couplings cancel, and a lone layer or chain of such spins never quite orders. So the Monte Carlo's figure is only an estimate: the temperature at which the order spreads across the finite sample that was simulated, or across one of its layers. Whether and where the real crystal orders would depend on its anisotropy and on quantum fluctuations, which are left out. Couplings that oppose this order cancel 36% of those that favour it. The Monte Carlo's figure is sensitive to errors in that share.", "The response is on a k-mesh of 98 points, with a smearing of 0.05 eV.", "For Cr, Mn, Fe and Ni, r²SCAN's couplings are usually too strong (judging by Alaei et al., arXiv:2504.15764). Classical spins order too low, which partly hides that in the temperature.", "The remaining notes are on the crystal's structure and ground state.", "The crystal's relaxation moved far from the starting structure.", "The crystal's strongest bonds, judged by their lengths, formed layers before its relaxation, and now form a three-dimensional network."]}, "run_times": {"this_property": ["r²SCAN single point (12 atoms, 64 k-points, spin-polarised, light settings): 9 s on 4 vCPUs (AMD EPYC).", "r²SCAN single point with exchange couplings (12 atoms, 98 k-points, spin-polarised): 81 s on 16 vCPUs (Intel Xeon).", "UppASD, classical Heisenberg Monte Carlo temperature scan with the model's ground state and spin waves (4 spins and 316 couplings per cell, supercells of some thousands of spins): 5.9 min on 2 vCPUs (AMD EPYC).", "Together these used 34 vCPU-minutes."]}}